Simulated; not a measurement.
{"formula": "YCoGa", "space_group": "P-62m", "property": "altermagnetism and spin splitting", "method": {"name": "r²SCAN", "program": "dft", "known_error": "Its classing of a given order agreed with a second analysis for all 137 antiferromagnets in our tests, so it is as sure as the calculated order and structure."}, "notes": ["The remaining notes are on the crystal's structure and ground state.", "r²SCAN puts the magnetic metals Cr, Fe and Co too low in energy beside many of their compounds, so one that has been made can seem unstable, most of all where that element is among its competing phases.", "r²SCAN can give a metal moments that are too large, or that the real one lacks, and can choose the wrong order."], "caution": "Some of these results are doubtful; see the notes after them.", "structure": {"cell": {"a": 7.034, "c": 3.741}, "sites": [["Y", "3f", 0.4089, 0, 0], ["Co", "1a", 0, 0, 0], ["Co", "2d", "1/3", "2/3", 0.5], ["Ga", "3g", 0.757, 0, 0.5]], "relaxed_in": "r²SCAN", "starting_structure": "a calculated one from the Open Quantum Materials Database"}, "values": {"is_altermagnet": false, "largest_spin_moment_within_a_sphere_μB": 1.3, "best_other_order_less_best_altermagnet_meV_per_magnetic_atom": -3.9}, "ground_state": {"method": "r²SCAN", "program": "dft", "energy_above_hull_meV_per_atom": 152, "magnetic_order": "antiferromagnetic"}, "notes_on_the_results": {"notes": ["In the calculated order, spins are parallel out to 3.74 Å, and opposed in 2/3 of the Co2–Co2 pairs at 4.06 Å and in 2/3 of the Co1–Co2 pairs at 4.47 Å. An element's sites are numbered as they come in the structure. The real crystal's pattern can be another.", "It isn't an altermagnet, since a translation takes one spin's atoms to the other's, which makes the two spins' bands the same at every k-point. Of the orders that were searched, the best altermagnet lies within 4 meV per Co of it, which is too close to rank.", "The remaining notes are on the crystal's structure and ground state.", "Another structure of this formula, one from the Materials Project in space group Pnma, lies 99 meV per atom below the crystal.", "In its magnetic order, a distortion strains the crystal by up to 1.0% and shifts atoms by up to 0.03 Å, which is averaged out in the structure that is given."]}}